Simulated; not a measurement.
{"formula": "Ca7RhN6", "space_group": "Ibam", "property": "effective masses", "method": {"name": "r²SCAN without spin–orbit coupling or phonons, as the bare bands' conductivity masses, averaged over each edge's carriers at 300 K", "program": "The DFT code and BoltzTraP2 26.3.1"}, "notes": ["A carrier's mass is the harmonic mean over directions.", "The distance to the next band is the least at one k-point, among the states within 0.1 eV of the edge.", "The masses are averaged over magnetic domains.", "The moments are held in their order, which a real crystal may have lost at 300 K. Another order, even of nearly the same energy, can halve or double a heavy mass.", "Values are capped at 50 mₑ. A heavier mass is only rough, and the interpolation's noise can make it far too light.", "The remaining notes are on the crystal's structure and ground state.", "r²SCAN can choose the wrong magnetic order, or give one to a crystal that really has none."], "caution": "Some of these results are doubtful; see the notes after them.", "values": {"electron_mass_mₑ": 6.3, "electron_masses_by_direction_mₑ": {"along a": 4.5, "along b": 5.0, "along c": 19}, "electron_density_of_states_mass_mₑ": 8.7, "effective_density_of_conduction_states_at_300_K_per_cm3": 6.5e+20, "distance_to_the_next_conduction_band_of_its_spin_eV": 0.0, "hole_mass_mₑ": 3.9, "hole_masses_by_direction_mₑ": {"along a": 1.5, "along b": 12, "along c": "over 50"}, "hole_density_of_states_mass_mₑ": 8.4, "effective_density_of_valence_states_at_300_K_per_cm3": 6.1e+20, "distance_to_the_next_valence_band_of_its_spin_eV": 0.0}, "structure": {"cell": {"a": 6.352, "b": 11.639, "c": 12.138}, "sites": [["Ca", "4a", 0, 0, 0.25], ["Ca", "8j", 0.2215, 0.0485, 0], ["Ca", "16k", 0.127, 0.2819, 0.1312], ["Rh", "4b", 0.5, 0, 0.25], ["N", "8j", 0.1108, 0.8504, 0], ["N", "16k", 0.2027, 0.3832, 0.3064]], "relaxed_in": "r²SCAN", "starting_structure": "a calculated one from the Materials Project"}, "ground_state": {"method": "r²SCAN", "program": "dft", "energy_above_hull_meV_per_atom": 88, "magnetic_order": "antiferromagnetic"}, "notes_on_the_results": {"notes": ["Holes: 1.51 mₑ along a, 12.2 along b and 53 along c, with a harmonic mean of 3.94. Their density-of-states mass, with all bands and valleys, is 8.36 mₑ. At the edge's own wavevector, the next band of its spin lies 0.10 eV lower. Among the states within 0.1 eV of the edge, that vertical distance falls to zero.", "The gap of these bands, 0.41 eV, is well under HSE06's, 1.29, but HSE06 can overstate the gaps of such compounds, so either may be the nearer.", "The real crystal may be a metal, without these band edges.", "The magnetic cell is twice as large as the crystal's primitive cell. That folds the bands, so the next band can be the same one, brought from another wavevector.", "The remaining notes are on the crystal's structure and ground state.", "Without a U, the gap in r²SCAN of a compound with moments on an open d shell can be several times too narrow.", "The ground state leaves out spin–orbit coupling, which is strong on Rh, and can change or remove the moments, and with them the order and any gap."], "on_the_method": {"known_error": "We have no test on magnets or on bands as narrow as its electrons' and holes', whose masses depend strongly on the functional, and whose real carriers often hop as small polarons."}}, "run_times": {"this_property": ["r²SCAN single point with band energies, 9 runs (56 atoms, 45 k-points, spin-polarised): from 27 s (bands at 2 k-points) to 5.5 min (bands at 266 k-points) on 16 vCPUs (AMD EPYC), summing to 30 min.", "BoltzTraP2, band interpolation and Boltzmann transport (56 atoms, 24 bands, 506 irreducible k-points): 15 s on 4 vCPUs (AMD EPYC).", "Together these used 8.0 vCPU-hours."]}}